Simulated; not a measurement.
{"formula": "V6CoIr5", "space_group": "C2/m", "property": "plasma frequency and Fermi velocity", "method": {"name": "r²SCAN", "program": "The DFT code and BoltzTraP2 26.3.1", "known_error": "In our tests on 28 metals, its plasma frequencies missed the measured ones by 13% in the median and were mostly too high, most of all in the magnets Fe and FeSn, at 1.7 and 2.6 times the measured."}, "notes": ["BoltzTraP2 interpolated the bands from 2684 irreducible k-points. The sums over the Fermi surface are at 300 K, without spin–orbit coupling. The plasma frequency is Drude's, unscreened. All electrons are taken to have one mean free path λ, which isn't calculated. Correlations that make electrons heavier are left out.", "These are the figures of the magnetic order that is given, and can change much with that order.", "The remaining notes are on the crystal's structure and ground state.", "r²SCAN puts the magnetic metals Cr, Fe and Co too low in energy beside many of their compounds, so one that has been made can seem unstable, most of all where that element is among its competing phases.", "r²SCAN can give a metal moments that are too large, or that the real one lacks, and can choose the wrong order."], "structure": {"cell": {"a": 13.512, "b": 3.973, "c": 7.03, "beta": 121.16}, "sites": [["V", "4i", 0.1487, 0, 0.9057], ["V", "4i", 0.1789, 0, 0.4282], ["V", "4i", 0.4738, 0, 0.7316], ["Co", "2a", 0, 0, 0], ["Ir", "2c", 0, 0, 0.5], ["Ir", "4i", 0.3339, 0, 0.3048], ["Ir", "4i", 0.3353, 0, 0.8652]], "relaxed_in": "r²SCAN", "starting_structure": "a calculated one from the Alexandria database"}, "values": {"plasma_frequency_eV": 2.93, "rms_fermi_velocity_1e5_m_per_s": 2.95, "resistivity_times_mean_free_path_1e-16_ohm_m2": 18.4, "lowest_plasma_frequency_eV": 1.92, "highest_plasma_frequency_eV": 3.93, "resistivity_times_mean_free_path_along_best_axis_1e-16_ohm_m2": 10.2, "resistivity_times_mean_free_path_along_worst_axis_1e-16_ohm_m2": 42.5, "spin_polarisation_of_current_percent": 0}, "ground_state": {"method": "r²SCAN", "program": "dft", "energy_above_hull_meV_per_atom": 49, "magnetic_order": "ferrimagnetic"}, "notes_on_the_results": {"notes": ["The plasma frequency is 3.93 eV along b, 2.58 at 29° from the normal to the ab plane and 1.92 at 9° from [10−1], with a root mean square of 2.93.", "The resistivity times λ is 10.2 × 10⁻¹⁶ Ω m² along b, 23.8 at 26° from the normal to the ab plane and 42.5 at 7° from [10−1], with a harmonic mean of 18.4.", "The mean plasma frequency is 2.08 eV for the majority spin and 2.07 eV for the minority spin, which add in squares. In these sums the two spins have 0.30 and 0.21 states per eV and atom, with root-mean-square velocities of 2.72 and 3.25 × 10⁵ m/s. With one relaxation time, the current's spin polarisation is 0%.", "The remaining notes are on the crystal's structure and ground state.", "The crystal's relaxation began in space group Immm with 12 atoms in the primitive cell, and didn't keep that symmetry."]}, "run_times": {"this_property": ["r²SCAN single point with band energies, 13 runs (12 atoms, 640 k-points, spin-polarised): from 37 s (bands at 447 k-points) to 2.8 min (bands at 320 k-points) on 16 vCPUs, summing to 13 min.", "BoltzTraP2, band interpolation and Boltzmann transport, 4 runs (12 atoms): from 5 s (20 bands, 137 irreducible k-points) to 38 s (20 bands, 2,684 irreducible k-points) on 4 vCPUs (Intel Xeon), summing to 58 s.", "Together these used 3.5 vCPU-hours."]}}